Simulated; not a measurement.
{"material": "amorphous Zn₀.₆Ta₀.₄O₁.₆ on GaN", "family": "amorphous insulators on GaN and silicon carbide", "design": {"channel": "GaN", "host": "Zn", "guest": "Ta", "share": 0.4, "nitrogen": 0}, "what": "one periodic stack of amorphous Zn₀.₆Ta₀.₄O₁.₆ and GaN(0001), with two interfaces", "formula": "Ga120Ta18Zn27H18N120O81", "method": "Quenched from the melt with the learned potential PET-MAD, and partly relaxed in r²SCAN with the channel's inner planes held. The barriers use this stack's line-up, HSE06 edges for the channel, and dielectric-dependent PBE0 edges for the vibrating glass. The channel is two mirrored halves, whose backs are capped with hydrogen and face each other across a gap.", "check_against_measurements": {"summary": "Barriers for holes were compared with 18 photoemission values from three groups, mostly of simple oxides on GaN. A change of insulator within one group's values was 0.63 eV off, against 1.03 eV for predicting no change, but among the metal oxides alone it was hardly better than predicting no change. Barriers for electrons failed the same check (1.6 eV off, no better than no change), and oxynitrides, the interface's own dipole and the other properties are unchecked.", "properties": {"barrier for holes": {"bar": "missed, with an error in a change of 0.63 eV, where 0.5 was allowed and predicting no change gives 1.03", "least_change_taken_as_resolved": "0.65 eV"}}, "failed": {"barrier for electrons": "an error in a change of 1.63 eV, against a bar of 0.50 and 1.60 for predicting no change"}}, "known_limit": "Against 12 measured cases on GaN and SiC, ten of this method's conduction edges were within about 0.8 eV, as often high as low. MgO's was about 3 eV too low, and that of an oxide of Al and Ti 1.5 eV too high. So a change in the barrier for electrons between insulators was no better than predicting none.", "caveats": ["By our own rule, a cell is partly crystallised if its cations' strongest Bragg peak is over half a perfect crystal's. Glassy ones have 0.15 to 0.4 of it, and some lie between.", "The hybrid's gaps of these glasses can miss those of real films by about 2 eV either way. Silica's is 9.9 eV against a measured 8.9 (Afanas'ev and Stesmans, 2000), and MgO's barriers on GaN are 2.3 eV for holes and 0.1 for electrons, against a measured 1.2 and 2.8 (Supardan and colleagues, 2019)."], "against_photoemission": "This very pair wasn't compared. In the check's ZnO on GaN, the barrier for holes is 0.71 eV below one group's measured value. This design may miss by another amount.", "quench_ps": 14.1, "partly_crystallised": false, "strongest_bragg_peak_of_the_cations": 0.21, "barriers_ev": {"electrons": 1.12, "holes": 0.957}, "r2scan_gap_at_one_k_point_ev": 2.424, "largest_force_left_ev_angstrom": 0.074, "structure_from_learned_potential": {"lattice_angstrom": [[9.567, 5.524, 0.0], [-9.567, 5.524, 0.0], [0.0, 0.0, 46.304]], "sites_fractional": [["Ga", 0.0072, 0.508, 0.6051], ["Ga", 0.1746, 0.8398, 0.6059], ["Ga", 0.0087, 0.0059, 0.606], ["Ga", 0.175, 0.3402, 0.6063], ["Ga", 0.3404, 0.671, 0.6039], ["Ga", 0.3433, 0.1733, 0.6068], ["Ga", 0.5047, 0.5062, 0.6054], ["Ga", 0.6771, 0.8392, 0.6044], ["Ga", 0.5059, 0.0022, 0.6064], ["Ga", 0.6725, 0.3369, 0.6059], ["Ga", 0.8375, 0.6701, 0.6047], ["Ga", 0.8397, 0.1718, 0.6059], ["N", 0.1743, 0.6732, 0.5915], ["N", 0.3414, 0.0059, 0.5921], ["N", 0.1763, 0.1741, 0.5925], ["N", 0.3385, 0.5039, 0.5913], ["N", 0.5083, 0.838, 0.5919], ["N", 0.5071, 0.3401, 0.5923], ["N", 0.6716, 0.6702, 0.5914], ["N", 0.8422, 0.0065, 0.5919], ["N", 0.6716, 0.1694, 0.5923], ["N", 0.8378, 0.5038, 0.5918], ["N", 0.0051, 0.8369, 0.5923], ["N", 0.0079, 0.3399, 0.5923], ["Ga", 0.1674, 0.6677, 0.5496], ["Ga", 0.3346, 0.0011, 0.5501], ["Ga", 0.1683, 0.1679, 0.5503], ["Ga", 0.3336, 0.4998, 0.5495], ["Ga", 0.5012, 0.8345, 0.5497], ["Ga", 0.5007, 0.3337, 0.5501], ["Ga", 0.667, 0.6668, 0.5495], ["Ga", 0.835, 0.0013, 0.5499], ["Ga", 0.6671, 0.1669, 0.5502], ["Ga", 0.8335, 0.5001, 0.5498], ["Ga", 0.0008, 0.834, 0.55], ["Ga", 0.0011, 0.3341, 0.5501], ["N", 0.0, 0.5, 0.536], ["N", 0.1667, 0.8333, 0.536], ["N", 0.0, 0.0, 0.536], ["N", 0.1667, 0.3333, 0.536], ["N", 0.3333, 0.6667, 0.536], ["N", 0.3333, 0.1667, 0.536], ["N", 0.5, 0.5, 0.536], ["N", 0.6667, 0.8333, 0.536], ["N", 0.5, 0.0, 0.536], ["N", 0.6667, 0.3333, 0.536], ["N", 0.8333, 0.6667, 0.536], ["N", 0.8333, 0.1667, 0.536], ["Ga", 0.0, 0.5, 0.4938], ["Ga", 0.1667, 0.8333, 0.4938], ["Ga", 0.0, 0.0, 0.4938], ["Ga", 0.1667, 0.3333, 0.4938], ["Ga", 0.3333, 0.6667, 0.4938], ["Ga", 0.3333, 0.1667, 0.4938], ["Ga", 0.5, 0.5, 0.4938], ["Ga", 0.6667, 0.8333, 0.4938], ["Ga", 0.5, 0.0, 0.4938], ["Ga", 0.6667, 0.3333, 0.4938], ["Ga", 0.8333, 0.6667, 0.4938], ["Ga", 0.8333, 0.1667, 0.4938], ["N", 0.1667, 0.6667, 0.4799], ["N", 0.3333, 1.0, 0.4799], ["N", 0.1667, 0.1667, 0.4799], ["N", 0.3333, 0.5, 0.4799], ["N", 0.5, 0.8333, 0.4799], ["N", 0.5, 0.3333, 0.4799], ["N", 0.6667, 0.6667, 0.4799], ["N", 0.8333, 1.0, 0.4799], ["N", 0.6667, 0.1667, 0.4799], ["N", 0.8333, 0.5, 0.4799], ["N", 0.0, 0.8333, 0.4799], ["N", 1.0, 0.3333, 0.4799], ["Ga", 0.1667, 0.6667, 0.4377], ["Ga", 0.3333, 1.0, 0.4377], ["Ga", 0.1667, 0.1667, 0.4377], ["Ga", 0.3333, 0.5, 0.4377], ["Ga", 0.5, 0.8333, 0.4377], ["Ga", 0.5, 0.3333, 0.4377], ["Ga", 0.6667, 0.6667, 0.4377], ["Ga", 0.8333, 1.0, 0.4377], ["Ga", 0.6667, 0.1667, 0.4377], ["Ga", 0.8333, 0.5, 0.4377], ["Ga", 0.0, 0.8333, 0.4377], ["Ga", 1.0, 0.3333, 0.4377], ["N", 0.0, 0.5, 0.4239], ["N", 0.1667, 0.8333, 0.4239], ["N", 0.0, 0.0, 0.4239], ["N", 0.1667, 0.3333, 0.4239], ["N", 0.3333, 0.6667, 0.4239], ["N", 0.3333, 0.1667, 0.4239], ["N", 0.5, 0.5, 0.4239], ["N", 0.6667, 0.8333, 0.4239], ["N", 0.5, 0.0, 0.4239], ["N", 0.6667, 0.3333, 0.4239], ["N", 0.8333, 0.6667, 0.4239], ["N", 0.8333, 0.1667, 0.4239], ["Ga", 0.0, 0.5, 0.3816], ["Ga", 0.1667, 0.8333, 0.3816], ["Ga", 0.0, 0.0, 0.3816], ["Ga", 0.1667, 0.3333, 0.3816], ["Ga", 0.3333, 0.6667, 0.3816], ["Ga", 0.3333, 0.1667, 0.3816], ["Ga", 0.5, 0.5, 0.3816], ["Ga", 0.6667, 0.8333, 0.3816], ["Ga", 0.5, 0.0, 0.3816], ["Ga", 0.6667, 0.3333, 0.3816], ["Ga", 0.8333, 0.6667, 0.3816], ["Ga", 0.8333, 0.1667, 0.3816], ["N", 0.1667, 0.6667, 0.3678], ["N", 0.3333, 1.0, 0.3678], ["N", 0.1667, 0.1667, 0.3678], ["N", 0.3333, 0.5, 0.3678], ["N", 0.5, 0.8333, 0.3678], ["N", 0.5, 0.3333, 0.3678], ["N", 0.6667, 0.6667, 0.3678], ["N", 0.8333, 1.0, 0.3678], ["N", 0.6667, 0.1667, 0.3678], ["N", 0.8333, 0.5, 0.3678], ["N", 0.0, 0.8333, 0.3678], ["N", 1.0, 0.3333, 0.3678], ["H", 0.3333, 1.0, 0.3457], ["H", 0.1667, 0.1667, 0.3457], ["H", 0.3333, 0.5, 0.3457], ["H", 0.5, 0.8333, 0.3457], ["H", 0.6667, 0.6667, 0.3457], ["H", 0.6667, 0.1667, 0.3457], ["H", 0.8333, 0.5, 0.3457], ["H", 0.0, 0.8333, 0.3457], ["H", 1.0, 0.3333, 0.3457], ["Ga", 0.0032, 0.4987, 0.0008], ["Ga", 0.167, 0.8307, 0.0018], ["Ga", 0.9962, 0.992, 0.9995], ["Ga", 0.1638, 0.3303, 0.9998], ["Ga", 0.3332, 0.6636, 0.999], ["Ga", 0.3342, 0.1662, 0.0008], ["Ga", 0.497, 0.4987, 0.001], ["Ga", 0.6632, 0.8275, 0.9984], ["Ga", 0.5005, 0.9992, 0.0014], ["Ga", 0.6667, 0.331, 0.0008], ["Ga", 0.83, 0.6628, 0.0024], ["Ga", 0.8314, 0.164, 0.999], ["N", 0.17, 0.6665, 0.0143], ["N", 0.3318, 0.998, 0.0144], ["N", 0.1625, 0.1613, 0.0127], ["N", 0.3299, 0.497, 0.0143], ["N", 0.4992, 0.8307, 0.0131], ["N", 0.5008, 0.334, 0.0147], ["N", 0.6648, 0.6654, 0.0146], ["N", 0.8305, 0.9946, 0.0127], ["N", 0.6676, 0.1658, 0.0145], ["N", 0.8351, 0.4974, 0.0139], ["N", 0.999, 0.8296, 0.0146], ["N", 0.9976, 0.3289, 0.014], ["Ga", 0.1678, 0.6666, 0.0562], ["Ga", 0.3333, 1.0, 0.0563], ["Ga", 0.166, 0.166, 0.0556], ["Ga", 0.3327, 0.4996, 0.0561], ["Ga", 0.4999, 0.8325, 0.0556], ["Ga", 0.5005, 0.3339, 0.0563], ["Ga", 0.6662, 0.667, 0.0564], ["Ga", 0.8325, 0.9991, 0.0553], ["Ga", 0.6676, 0.1668, 0.0562], ["Ga", 0.8337, 0.4993, 0.0562], ["Ga", 0.0002, 0.8335, 0.0565], ["Ga", 0.9996, 0.3323, 0.0559], ["N", 0.0, 0.5, 0.0699], ["N", 0.1667, 0.8333, 0.0699], ["N", 0.0, 0.0, 0.0699], ["N", 0.1667, 0.3333, 0.0699], ["N", 0.3333, 0.6667, 0.0699], ["N", 0.3333, 0.1667, 0.0699], ["N", 0.5, 0.5, 0.0699], ["N", 0.6667, 0.8333, 0.0699], ["N", 0.5, 0.0, 0.0699], ["N", 0.6667, 0.3333, 0.0699], ["N", 0.8333, 0.6667, 0.0699], ["N", 0.8333, 0.1667, 0.0699], ["Ga", 0.0, 0.5, 0.1122], ["Ga", 0.1667, 0.8333, 0.1122], ["Ga", 0.0, 0.0, 0.1122], ["Ga", 0.1667, 0.3333, 0.1122], ["Ga", 0.3333, 0.6667, 0.1122], ["Ga", 0.3333, 0.1667, 0.1122], ["Ga", 0.5, 0.5, 0.1122], ["Ga", 0.6667, 0.8333, 0.1122], ["Ga", 0.5, 0.0, 0.1122], ["Ga", 0.6667, 0.3333, 0.1122], ["Ga", 0.8333, 0.6667, 0.1122], ["Ga", 0.8333, 0.1667, 0.1122], ["N", 0.1667, 0.6667, 0.126], ["N", 0.3333, 1.0, 0.126], ["N", 0.1667, 0.1667, 0.126], ["N", 0.3333, 0.5, 0.126], ["N", 0.5, 0.8333, 0.126], ["N", 0.5, 0.3333, 0.126], ["N", 0.6667, 0.6667, 0.126], ["N", 0.8333, 1.0, 0.126], ["N", 0.6667, 0.1667, 0.126], ["N", 0.8333, 0.5, 0.126], ["N", 0.0, 0.8333, 0.126], ["N", 1.0, 0.3333, 0.126], ["Ga", 0.1667, 0.6667, 0.1683], ["Ga", 0.3333, 1.0, 0.1683], ["Ga", 0.1667, 0.1667, 0.1683], ["Ga", 0.3333, 0.5, 0.1683], ["Ga", 0.5, 0.8333, 0.1683], ["Ga", 0.5, 0.3333, 0.1683], ["Ga", 0.6667, 0.6667, 0.1683], ["Ga", 0.8333, 1.0, 0.1683], ["Ga", 0.6667, 0.1667, 0.1683], ["Ga", 0.8333, 0.5, 0.1683], ["Ga", 0.0, 0.8333, 0.1683], ["Ga", 1.0, 0.3333, 0.1683], ["N", 0.0, 0.5, 0.1821], ["N", 0.1667, 0.8333, 0.1821], ["N", 0.0, 0.0, 0.1821], ["N", 0.1667, 0.3333, 0.1821], ["N", 0.3333, 0.6667, 0.1821], ["N", 0.3333, 0.1667, 0.1821], ["N", 0.5, 0.5, 0.1821], ["N", 0.6667, 0.8333, 0.1821], ["N", 0.5, 0.0, 0.1821], ["N", 0.6667, 0.3333, 0.1821], ["N", 0.8333, 0.6667, 0.1821], ["N", 0.8333, 0.1667, 0.1821], ["Ga", 0.0, 0.5, 0.2244], ["Ga", 0.1667, 0.8333, 0.2244], ["Ga", 0.0, 0.0, 0.2244], ["Ga", 0.1667, 0.3333, 0.2244], ["Ga", 0.3333, 0.6667, 0.2244], ["Ga", 0.3333, 0.1667, 0.2244], ["Ga", 0.5, 0.5, 0.2244], ["Ga", 0.6667, 0.8333, 0.2244], ["Ga", 0.5, 0.0, 0.2244], ["Ga", 0.6667, 0.3333, 0.2244], ["Ga", 0.8333, 0.6667, 0.2244], ["Ga", 0.8333, 0.1667, 0.2244], ["N", 0.1667, 0.6667, 0.2382], ["N", 0.3333, 1.0, 0.2382], ["N", 0.1667, 0.1667, 0.2382], ["N", 0.3333, 0.5, 0.2382], ["N", 0.5, 0.8333, 0.2382], ["N", 0.5, 0.3333, 0.2382], ["N", 0.6667, 0.6667, 0.2382], ["N", 0.8333, 1.0, 0.2382], ["N", 0.6667, 0.1667, 0.2382], ["N", 0.8333, 0.5, 0.2382], ["N", 0.0, 0.8333, 0.2382], ["N", 1.0, 0.3333, 0.2382], ["H", 0.3333, 1.0, 0.2602], ["H", 0.1667, 0.1667, 0.2602], ["H", 0.3333, 0.5, 0.2602], ["H", 0.5, 0.8333, 0.2602], ["H", 0.6667, 0.6667, 0.2602], ["H", 0.6667, 0.1667, 0.2602], ["H", 0.8333, 0.5, 0.2602], ["H", 0.0, 0.8333, 0.2602], ["H", 1.0, 0.3333, 0.2602], ["O", 0.8716, 0.8366, 0.6949], ["Zn", 0.5231, 0.8356, 0.6615], ["O", 0.6016, 0.386, 0.8132], ["O", 0.6475, 0.1933, 0.8439], ["Zn", 0.0587, 0.5328, 0.7166], ["Ta", 0.4862, 0.7737, 0.7663], ["Zn", 0.9632, 0.3201, 0.7971], ["O", 0.6077, 0.6037, 0.9089], ["Zn", 0.1769, 0.6379, 0.7885], ["O", 0.6455, 0.8916, 0.7919], ["O", 0.1993, 0.3643, 0.6471], ["Zn", 0.5392, 0.5664, 0.7236], ["O", 0.8438, 0.153, 0.8188], ["Zn", 0.3125, 0.1779, 0.8265], ["O", 0.8168, 0.6671, 0.6453], ["O", 0.3353, 0.591, 0.7522], ["Zn", 0.1913, 0.0144, 0.6612], ["Ta", 0.0162, 0.1622, 0.7383], ["Ta", 0.2734, 0.4779, 0.8371], ["Zn", 0.374, 0.798, 0.8726], ["O", 0.9127, 0.72, 0.745], ["O", 0.1837, 0.6324, 0.9067], ["O", 0.6944, 0.4829, 0.8656], ["O", 0.3582, 0.1865, 0.9618], ["O", 0.4727, 0.9068, 0.7441], ["O", 0.5803, 0.9317, 0.8512], ["O", 0.1916, 0.186, 0.9039], ["O", 0.3435, 0.6512, 0.9586], ["Zn", 0.916, 0.6054, 0.6704], ["Ta", 0.7452, 0.3821, 0.8376], ["O", 0.4881, 0.4455, 0.7593], ["O", 0.8774, 0.4449, 0.6963], ["O", 0.3496, 0.6716, 0.6443], ["O", 0.3691, 0.4064, 0.6996], ["O", 0.5174, 0.9914, 0.6468], ["O", 0.6495, 0.8131, 0.9574], ["O", 0.4232, 0.1602, 0.7524], ["Ta", 0.2151, 0.0435, 0.8866], ["O", 0.0564, 0.7148, 0.8007], ["O", 0.8672, 0.4331, 0.8053], ["O", 0.6697, 0.5514, 0.6955], ["O", 0.5298, 0.2577, 0.6975], ["Zn", 0.8261, 0.985, 0.9431], ["O", 0.3327, 0.4947, 0.9167], ["Ta", 0.3317, 0.5078, 0.672], ["O", 0.4463, 0.6, 0.8014], ["Zn", 0.8173, 0.2201, 0.923], ["Ta", 0.6571, 0.0364, 0.8162], ["Ta", 0.3676, 0.9829, 0.7696], ["O", 0.9603, 0.9728, 0.7466], ["O", 0.5064, 0.7946, 0.9039], ["O", 0.4162, 0.2396, 0.8662], ["O", 0.2684, 0.6326, 0.8499], ["O", 0.5006, 0.0275, 0.9626], ["Zn", 0.5815, 0.2946, 0.7753], ["O", 0.3029, 0.3303, 0.809], ["O", 0.6744, 0.3319, 0.6459], ["O", 0.8486, 0.059, 0.9029], ["Zn", 0.6584, 0.5, 0.9441], ["Zn", 0.165, 0.8655, 0.8304], ["O", 0.0681, 0.7384, 0.6968], ["O", 0.9947, 0.2012, 0.7013], ["O", 0.3563, 0.0567, 0.9137], ["O", 0.1874, 0.8477, 0.6454], ["Ta", 0.0203, 0.5932, 0.8855], ["O", 0.0399, 0.5625, 0.7556], ["O", 0.1772, 0.3444, 0.96], ["Ta", 0.3262, 0.4335, 0.7737], ["Zn", 0.5333, 0.3808, 0.6653], ["Ta", 0.052, 0.8667, 0.7205], ["Zn", 0.3545, 0.2153, 0.7177], ["O", 0.4991, 0.5173, 0.6457], ["O", 0.3554, 0.8078, 0.7913], ["O", 0.5036, 0.3405, 0.9185], ["O", 0.7441, 0.434, 0.7558], ["O", 0.0578, 0.8989, 0.9059], ["O", 0.3244, 0.9431, 0.8653], ["Zn", 0.3081, 0.304, 0.9378], ["Zn", 0.7046, 0.3992, 0.7158], ["O", 0.0112, 0.3525, 0.9127], ["O", 0.2055, 0.2742, 0.7491], ["O", 0.5059, 0.521, 0.9617], ["O", 0.0346, 0.0252, 0.6451], ["O", 0.1389, 0.8163, 0.9615], ["Zn", 0.676, 0.9455, 0.8859], ["Zn", 0.5048, 0.1054, 0.8742], ["O", 0.825, 0.6584, 0.962], ["O", 0.2956, 0.019, 0.8037], ["O", 0.9673, 0.9433, 0.9591], ["O", 0.923, 0.6251, 0.915], ["Ta", 0.7189, 0.72, 0.673], ["O", 0.8596, 0.1882, 0.6452], ["Zn", 0.1878, 0.6875, 0.6617], ["O", 0.9275, 0.2288, 0.7602], ["Ta", 0.4986, 0.6642, 0.9324], ["O", 0.5272, 0.6907, 0.6872], ["O", 0.9007, 0.4292, 0.8644], ["O", 0.3674, 0.1762, 0.6467], ["Ta", 0.5054, 0.165, 0.9394], ["O", 0.5681, 0.1003, 0.7897], ["O", 0.1774, 0.0506, 0.7035], ["Ta", 0.5237, 0.4341, 0.8821], ["Zn", 0.8532, 0.3392, 0.6617], ["O", 0.0587, 0.7291, 0.8605], ["O", 0.0482, 0.5081, 0.9625], ["O", 0.1646, 0.4577, 0.7995], ["Ta", 0.9904, 0.7933, 0.9407], ["O", 0.6215, 0.7397, 0.7464], ["O", 0.2103, 0.5583, 0.6914], ["O", 0.6339, 0.1713, 0.9088], ["O", 0.659, 0.3319, 0.9607], ["Ta", 0.9022, 0.5953, 0.7759], ["Zn", 0.5206, 0.1437, 0.6648], ["Zn", 0.5955, 0.5568, 0.8046], ["O", 0.4417, 0.5055, 0.8569], ["Ta", 0.1624, 0.4874, 0.9358], ["O", 0.149, 0.0337, 0.8489], ["Zn", 0.7992, 0.8049, 0.7644], ["Zn", 0.0379, 0.2127, 0.8887], ["O", 0.6916, 0.8363, 0.6445], ["Zn", 0.0023, 0.1598, 0.6622], ["O", 0.1361, 0.3342, 0.857], ["O", 0.8275, 0.145, 0.9601], ["O", 0.1984, 0.8948, 0.747], ["O", 0.0091, 0.5293, 0.6446], ["O", 0.7848, 0.6687, 0.7937]]}, "structure_after_r2scan": {"lattice_angstrom": [[9.567, 5.524, 0.0], [-9.567, 5.524, 0.0], [0.0, 0.0, 46.304]], "sites_fractional": [["Ga", 0.0023, 0.5049, 0.6054], ["Ga", 0.1708, 0.8373, 0.606], ["Ga", 0.0041, 0.0037, 0.6059], ["Ga", 0.1706, 0.3376, 0.6062], ["Ga", 0.3354, 0.6679, 0.6041], ["Ga", 0.3385, 0.1704, 0.6066], ["Ga", 0.5003, 0.5038, 0.6057], ["Ga", 0.6726, 0.8365, 0.6045], ["Ga", 0.5024, 1.0, 0.6063], ["Ga", 0.6682, 0.3344, 0.6062], ["Ga", 0.8327, 0.6672, 0.605], ["Ga", 0.8357, 0.1695, 0.6057], ["N", 0.1699, 0.6705, 0.5917], ["N", 0.3377, 0.0035, 0.5921], ["N", 0.1722, 0.1719, 0.5923], ["N", 0.3348, 0.5018, 0.5914], ["N", 0.5039, 0.835, 0.592], ["N", 0.5032, 0.3381, 0.5925], ["N", 0.6675, 0.6678, 0.5915], ["N", 0.8376, 0.0037, 0.5919], ["N", 0.6678, 0.1675, 0.5922], ["N", 0.8337, 0.5015, 0.5919], ["N", 0.001, 0.8343, 0.5925], ["N", 0.0043, 0.338, 0.5923], ["Ga", 0.1668, 0.6673, 0.5498], ["Ga", 0.3341, 0.0007, 0.5501], ["Ga", 0.1679, 0.1678, 0.5502], ["Ga", 0.3333, 0.4997, 0.5496], ["Ga", 0.5006, 0.8341, 0.5498], ["Ga", 0.5003, 0.3338, 0.5503], ["Ga", 0.6665, 0.6664, 0.5496], ["Ga", 0.8343, 0.0009, 0.5499], ["Ga", 0.6666, 0.1667, 0.5501], ["Ga", 0.8331, 0.4999, 0.5499], ["Ga", 0.0003, 0.8336, 0.5502], ["Ga", 0.0009, 0.3341, 0.5501], ["N", 0.0, 0.5, 0.536], ["N", 0.1667, 0.8333, 0.536], ["N", 0.0, 0.0, 0.536], ["N", 0.1667, 0.3333, 0.536], ["N", 0.3333, 0.6667, 0.536], ["N", 0.3333, 0.1667, 0.536], ["N", 0.5, 0.5, 0.536], ["N", 0.6667, 0.8333, 0.536], ["N", 0.5, 0.0, 0.536], ["N", 0.6667, 0.3333, 0.536], ["N", 0.8333, 0.6667, 0.536], ["N", 0.8333, 0.1667, 0.536], ["Ga", 0.0, 0.5, 0.4938], ["Ga", 0.1667, 0.8333, 0.4938], ["Ga", 0.0, 0.0, 0.4938], ["Ga", 0.1667, 0.3333, 0.4938], ["Ga", 0.3333, 0.6667, 0.4938], ["Ga", 0.3333, 0.1667, 0.4938], ["Ga", 0.5, 0.5, 0.4938], ["Ga", 0.6667, 0.8333, 0.4938], ["Ga", 0.5, 0.0, 0.4938], ["Ga", 0.6667, 0.3333, 0.4938], ["Ga", 0.8333, 0.6667, 0.4938], ["Ga", 0.8333, 0.1667, 0.4938], ["N", 0.1667, 0.6667, 0.4799], ["N", 0.3333, 1.0, 0.4799], ["N", 0.1667, 0.1667, 0.4799], ["N", 0.3333, 0.5, 0.4799], ["N", 0.5, 0.8333, 0.4799], ["N", 0.5, 0.3333, 0.4799], ["N", 0.6667, 0.6667, 0.4799], ["N", 0.8333, 1.0, 0.4799], ["N", 0.6667, 0.1667, 0.4799], ["N", 0.8333, 0.5, 0.4799], ["N", 0.0, 0.8333, 0.4799], ["N", 1.0, 0.3333, 0.4799], ["Ga", 0.1667, 0.6667, 0.4377], ["Ga", 0.3333, 1.0, 0.4377], ["Ga", 0.1667, 0.1667, 0.4377], ["Ga", 0.3333, 0.5, 0.4377], ["Ga", 0.5, 0.8333, 0.4377], ["Ga", 0.5, 0.3333, 0.4377], ["Ga", 0.6667, 0.6667, 0.4377], ["Ga", 0.8333, 1.0, 0.4377], ["Ga", 0.6667, 0.1667, 0.4377], ["Ga", 0.8333, 0.5, 0.4377], ["Ga", 0.0, 0.8333, 0.4377], ["Ga", 1.0, 0.3333, 0.4377], ["N", 0.0, 0.5, 0.4239], ["N", 0.1667, 0.8333, 0.4239], ["N", 0.0, 0.0, 0.4239], ["N", 0.1667, 0.3333, 0.4239], ["N", 0.3333, 0.6667, 0.4239], ["N", 0.3333, 0.1667, 0.4239], ["N", 0.5, 0.5, 0.4239], ["N", 0.6667, 0.8333, 0.4239], ["N", 0.5, 0.0, 0.4239], ["N", 0.6667, 0.3333, 0.4239], ["N", 0.8333, 0.6667, 0.4239], ["N", 0.8333, 0.1667, 0.4239], ["Ga", 0.0, 0.5, 0.3816], ["Ga", 0.1667, 0.8333, 0.3816], ["Ga", 0.0, 0.0, 0.3816], ["Ga", 0.1667, 0.3333, 0.3816], ["Ga", 0.3333, 0.6667, 0.3816], ["Ga", 0.3333, 0.1667, 0.3816], ["Ga", 0.5, 0.5, 0.3816], ["Ga", 0.6667, 0.8333, 0.3816], ["Ga", 0.5, 0.0, 0.3816], ["Ga", 0.6667, 0.3333, 0.3816], ["Ga", 0.8333, 0.6667, 0.3816], ["Ga", 0.8333, 0.1667, 0.3816], ["N", 0.1667, 0.6667, 0.3678], ["N", 0.3333, 1.0, 0.3678], ["N", 0.1667, 0.1667, 0.3678], ["N", 0.3333, 0.5, 0.3678], ["N", 0.5, 0.8333, 0.3678], ["N", 0.5, 0.3333, 0.3678], ["N", 0.6667, 0.6667, 0.3678], ["N", 0.8333, 1.0, 0.3678], ["N", 0.6667, 0.1667, 0.3678], ["N", 0.8333, 0.5, 0.3678], ["N", 0.0, 0.8333, 0.3678], ["N", 1.0, 0.3333, 0.3678], ["H", 0.3333, 1.0, 0.3457], ["H", 0.1667, 0.1667, 0.3457], ["H", 0.3333, 0.5, 0.3457], ["H", 0.5, 0.8333, 0.3457], ["H", 0.6667, 0.6667, 0.3457], ["H", 0.6667, 0.1667, 0.3457], ["H", 0.8333, 0.5, 0.3457], ["H", 0.0, 0.8333, 0.3457], ["H", 1.0, 0.3333, 0.3457], ["Ga", 0.0004, 0.4981, 0.0013], ["Ga", 0.1647, 0.8299, 0.0013], ["Ga", 0.9941, 0.9903, 0.9989], ["Ga", 0.161, 0.3303, 1.0], ["Ga", 0.3304, 0.6627, 0.9995], ["Ga", 0.3316, 0.1657, 0.0009], ["Ga", 0.4953, 0.499, 0.0012], ["Ga", 0.6614, 0.8281, 0.9986], ["Ga", 0.4979, 0.9996, 0.001], ["Ga", 0.6644, 0.3309, 0.0003], ["Ga", 0.8278, 0.6627, 0.0017], ["Ga", 0.8302, 0.1644, 0.999], ["N", 0.1677, 0.666, 0.0143], ["N", 0.3294, 0.9976, 0.0143], ["N", 0.1601, 0.161, 0.0126], ["N", 0.328, 0.4966, 0.0145], ["N", 0.4971, 0.831, 0.0129], ["N", 0.499, 0.3337, 0.0145], ["N", 0.6637, 0.666, 0.0145], ["N", 0.8293, 0.9947, 0.0126], ["N", 0.6656, 0.1657, 0.0142], ["N", 0.8323, 0.4973, 0.0137], ["N", 0.997, 0.8285, 0.0145], ["N", 0.9956, 0.329, 0.0143], ["Ga", 0.1675, 0.6668, 0.0562], ["Ga", 0.3329, 0.9998, 0.0563], ["Ga", 0.1654, 0.1658, 0.0555], ["Ga", 0.3325, 0.4996, 0.0561], ["Ga", 0.4998, 0.8328, 0.0556], ["Ga", 0.5003, 0.3337, 0.0562], ["Ga", 0.6663, 0.6672, 0.0563], ["Ga", 0.8327, 0.9992, 0.0552], ["Ga", 0.6672, 0.167, 0.056], ["Ga", 0.8332, 0.4994, 0.0561], ["Ga", 0.9998, 0.8332, 0.0563], ["Ga", 0.9993, 0.3323, 0.056], ["N", 0.0, 0.5, 0.0699], ["N", 0.1667, 0.8333, 0.0699], ["N", 0.0, 0.0, 0.0699], ["N", 0.1667, 0.3333, 0.0699], ["N", 0.3333, 0.6667, 0.0699], ["N", 0.3333, 0.1667, 0.0699], ["N", 0.5, 0.5, 0.0699], ["N", 0.6667, 0.8333, 0.0699], ["N", 0.5, 0.0, 0.0699], ["N", 0.6667, 0.3333, 0.0699], ["N", 0.8333, 0.6667, 0.0699], ["N", 0.8333, 0.1667, 0.0699], ["Ga", 0.0, 0.5, 0.1122], ["Ga", 0.1667, 0.8333, 0.1122], ["Ga", 0.0, 0.0, 0.1122], ["Ga", 0.1667, 0.3333, 0.1122], ["Ga", 0.3333, 0.6667, 0.1122], ["Ga", 0.3333, 0.1667, 0.1122], ["Ga", 0.5, 0.5, 0.1122], ["Ga", 0.6667, 0.8333, 0.1122], ["Ga", 0.5, 0.0, 0.1122], ["Ga", 0.6667, 0.3333, 0.1122], ["Ga", 0.8333, 0.6667, 0.1122], ["Ga", 0.8333, 0.1667, 0.1122], ["N", 0.1667, 0.6667, 0.126], ["N", 0.3333, 1.0, 0.126], ["N", 0.1667, 0.1667, 0.126], ["N", 0.3333, 0.5, 0.126], ["N", 0.5, 0.8333, 0.126], ["N", 0.5, 0.3333, 0.126], ["N", 0.6667, 0.6667, 0.126], ["N", 0.8333, 1.0, 0.126], ["N", 0.6667, 0.1667, 0.126], ["N", 0.8333, 0.5, 0.126], ["N", 0.0, 0.8333, 0.126], ["N", 1.0, 0.3333, 0.126], ["Ga", 0.1667, 0.6667, 0.1683], ["Ga", 0.3333, 1.0, 0.1683], ["Ga", 0.1667, 0.1667, 0.1683], ["Ga", 0.3333, 0.5, 0.1683], ["Ga", 0.5, 0.8333, 0.1683], ["Ga", 0.5, 0.3333, 0.1683], ["Ga", 0.6667, 0.6667, 0.1683], ["Ga", 0.8333, 1.0, 0.1683], ["Ga", 0.6667, 0.1667, 0.1683], ["Ga", 0.8333, 0.5, 0.1683], ["Ga", 0.0, 0.8333, 0.1683], ["Ga", 1.0, 0.3333, 0.1683], ["N", 0.0, 0.5, 0.1821], ["N", 0.1667, 0.8333, 0.1821], ["N", 0.0, 0.0, 0.1821], ["N", 0.1667, 0.3333, 0.1821], ["N", 0.3333, 0.6667, 0.1821], ["N", 0.3333, 0.1667, 0.1821], ["N", 0.5, 0.5, 0.1821], ["N", 0.6667, 0.8333, 0.1821], ["N", 0.5, 0.0, 0.1821], ["N", 0.6667, 0.3333, 0.1821], ["N", 0.8333, 0.6667, 0.1821], ["N", 0.8333, 0.1667, 0.1821], ["Ga", 0.0, 0.5, 0.2244], ["Ga", 0.1667, 0.8333, 0.2244], ["Ga", 0.0, 0.0, 0.2244], ["Ga", 0.1667, 0.3333, 0.2244], ["Ga", 0.3333, 0.6667, 0.2244], ["Ga", 0.3333, 0.1667, 0.2244], ["Ga", 0.5, 0.5, 0.2244], ["Ga", 0.6667, 0.8333, 0.2244], ["Ga", 0.5, 0.0, 0.2244], ["Ga", 0.6667, 0.3333, 0.2244], ["Ga", 0.8333, 0.6667, 0.2244], ["Ga", 0.8333, 0.1667, 0.2244], ["N", 0.1667, 0.6667, 0.2382], ["N", 0.3333, 1.0, 0.2382], ["N", 0.1667, 0.1667, 0.2382], ["N", 0.3333, 0.5, 0.2382], ["N", 0.5, 0.8333, 0.2382], ["N", 0.5, 0.3333, 0.2382], ["N", 0.6667, 0.6667, 0.2382], ["N", 0.8333, 1.0, 0.2382], ["N", 0.6667, 0.1667, 0.2382], ["N", 0.8333, 0.5, 0.2382], ["N", 0.0, 0.8333, 0.2382], ["N", 1.0, 0.3333, 0.2382], ["H", 0.3333, 1.0, 0.2602], ["H", 0.1667, 0.1667, 0.2602], ["H", 0.3333, 0.5, 0.2602], ["H", 0.5, 0.8333, 0.2602], ["H", 0.6667, 0.6667, 0.2602], ["H", 0.6667, 0.1667, 0.2602], ["H", 0.8333, 0.5, 0.2602], ["H", 0.0, 0.8333, 0.2602], ["H", 1.0, 0.3333, 0.2602], ["O", 0.8527, 0.8246, 0.6944], ["Zn", 0.5105, 0.8281, 0.6615], ["O", 0.5637, 0.3807, 0.8131], ["O", 0.6057, 0.1882, 0.8436], ["Zn", 0.042, 0.5271, 0.7176], ["Ta", 0.4574, 0.7653, 0.7683], ["Zn", 0.9243, 0.3175, 0.7944], ["O", 0.5972, 0.6087, 0.9088], ["Zn", 0.1461, 0.6324, 0.7881], ["O", 0.613, 0.8849, 0.7942], ["O", 0.1884, 0.3585, 0.6471], ["Zn", 0.5199, 0.5566, 0.7249], ["O", 0.8139, 0.1551, 0.8186], ["Zn", 0.2821, 0.1732, 0.8268], ["O", 0.8009, 0.6547, 0.6455], ["O", 0.3025, 0.5845, 0.7534], ["Zn", 0.1802, 0.0081, 0.6613], ["Ta", 0.9821, 0.1524, 0.7381], ["Ta", 0.228, 0.4604, 0.8385], ["Zn", 0.3279, 0.7759, 0.8811], ["O", 0.8879, 0.7109, 0.7444], ["O", 0.1805, 0.6401, 0.9093], ["O", 0.6532, 0.4822, 0.8644], ["O", 0.3493, 0.1825, 0.9617], ["O", 0.4443, 0.8983, 0.7458], ["O", 0.561, 0.9399, 0.8538], ["O", 0.1692, 0.1778, 0.9062], ["O", 0.3337, 0.6467, 0.9591], ["Zn", 0.8998, 0.5934, 0.6706], ["Ta", 0.7061, 0.3775, 0.8384], ["O", 0.4527, 0.4347, 0.7599], ["O", 0.8608, 0.4347, 0.6966], ["O", 0.3366, 0.6643, 0.6445], ["O", 0.3491, 0.3947, 0.7001], ["O", 0.5095, 0.9859, 0.6466], ["O", 0.6434, 0.8138, 0.9576], ["O", 0.392, 0.1521, 0.7523], ["Ta", 0.2014, 0.044, 0.8868], ["O", 0.0253, 0.7091, 0.8004], ["O", 0.8302, 0.4286, 0.8064], ["O", 0.6487, 0.5408, 0.6964], ["O", 0.5129, 0.2459, 0.6972], ["Zn", 0.8282, 0.9856, 0.9435], ["O", 0.3255, 0.4895, 0.917], ["Ta", 0.3167, 0.5014, 0.6729], ["O", 0.4135, 0.5959, 0.802], ["Zn", 0.8096, 0.2222, 0.9237], ["Ta", 0.6286, 0.035, 0.8174], ["Ta", 0.3431, 0.9784, 0.7708], ["O", 0.9356, 0.9646, 0.7456], ["O", 0.4869, 0.791, 0.9054], ["O", 0.3792, 0.2434, 0.8669], ["O", 0.1889, 0.5929, 0.856], ["O", 0.4928, 0.0285, 0.9623], ["Zn", 0.5414, 0.2994, 0.7747], ["O", 0.2701, 0.3267, 0.8103], ["O", 0.6649, 0.3257, 0.6461], ["O", 0.8325, 0.0548, 0.904], ["Zn", 0.6505, 0.4988, 0.9428], ["Zn", 0.1352, 0.8564, 0.8311], ["O", 0.0507, 0.7284, 0.697], ["O", 0.9726, 0.1977, 0.7008], ["O", 0.3528, 0.0626, 0.9118], ["O", 0.1796, 0.8434, 0.6456], ["Ta", 0.0137, 0.5772, 0.8823], ["O", 0.0059, 0.5455, 0.7564], ["O", 0.1667, 0.3434, 0.9602], ["Ta", 0.2922, 0.4271, 0.7745], ["Zn", 0.5172, 0.3698, 0.6651], ["Ta", 0.0316, 0.8573, 0.7204], ["Zn", 0.3353, 0.2049, 0.7163], ["O", 0.4888, 0.511, 0.6461], ["O", 0.3237, 0.8003, 0.7927], ["O", 0.4939, 0.3422, 0.9184], ["O", 0.7131, 0.4257, 0.7558], ["O", 0.0486, 0.8943, 0.9061], ["O", 0.2944, 0.9251, 0.8664], ["Zn", 0.2933, 0.2974, 0.9388], ["Zn", 0.6871, 0.3871, 0.7157], ["O", 0.0029, 0.3625, 0.9108], ["O", 0.166, 0.2698, 0.7508], ["O", 0.5012, 0.5218, 0.962], ["O", 0.0255, 0.0212, 0.6449], ["O", 0.1357, 0.8118, 0.9613], ["Zn", 0.656, 0.9434, 0.8881], ["Zn", 0.4854, 0.073, 0.8752], ["O", 0.8178, 0.6533, 0.9613], ["O", 0.2651, 0.0127, 0.8042], ["O", 0.9622, 0.9363, 0.9592], ["O", 0.9314, 0.6191, 0.9147], ["Ta", 0.7002, 0.706, 0.6728], ["O", 0.8517, 0.1822, 0.6449], ["Zn", 0.1749, 0.6819, 0.6624], ["O", 0.8839, 0.2113, 0.7591], ["Ta", 0.4927, 0.6642, 0.9336], ["O", 0.5089, 0.6802, 0.6874], ["O", 0.8588, 0.4184, 0.8655], ["O", 0.3575, 0.1704, 0.6465], ["Ta", 0.4988, 0.1661, 0.9389], ["O", 0.5374, 0.0923, 0.7901], ["O", 0.1572, 0.0406, 0.703], ["Ta", 0.4859, 0.4319, 0.8829], ["Zn", 0.8439, 0.33, 0.6624], ["O", 0.0247, 0.7121, 0.86], ["O", 0.0369, 0.5033, 0.9627], ["O", 0.129, 0.4499, 0.8004], ["Ta", 0.9859, 0.7818, 0.9398], ["O", 0.5904, 0.7289, 0.7479], ["O", 0.1939, 0.5502, 0.692], ["O", 0.6246, 0.164, 0.9088], ["O", 0.653, 0.3304, 0.9601], ["Ta", 0.87, 0.5873, 0.7762], ["Zn", 0.5109, 0.1366, 0.6646], ["Zn", 0.564, 0.556, 0.8059], ["O", 0.4012, 0.5064, 0.858], ["Ta", 0.154, 0.4894, 0.936], ["O", 0.1241, 0.025, 0.85], ["Zn", 0.7754, 0.7984, 0.763], ["Zn", 0.0174, 0.202, 0.8906], ["O", 0.676, 0.8254, 0.6446], ["Zn", 0.9972, 0.158, 0.6625], ["O", 0.1003, 0.3061, 0.8563], ["O", 0.8271, 0.1465, 0.96], ["O", 0.1739, 0.8861, 0.7474], ["O", 0.9979, 0.5232, 0.6449], ["O", 0.7523, 0.6604, 0.7929]]}, "definitions": "The barrier for holes is the channel's valence edge less the insulator's, and that for electrons is the insulator's conduction edge less the channel's. By our own rule, the glass's valence edge passes over one filled level for every 20 anions, which in oxides usually puts it 0.2 to 0.7 eV under the highest, and with nitrogen can put it further. Its conduction edge passes over up to as many empty levels that are spread over fewer than ten atoms.", "run_times": ["r²SCAN and HSE06 on the channel's crystal (4 atoms): 11 s on 16 vCPUs (Intel Xeon).", "melt, quench and vibrations of the glass with PET-MAD, 6 runs (117 atoms): 2,397 to 2,559 s each on 4 vCPUs (AMD EPYC).", "r²SCAN relaxation of the glass in the DFT code, 6 runs (117 atoms): 251 to 1,018 s each on 16 vCPUs (AMD EPYC, Intel Xeon).", "levels of the glass in the DFT code, once with HSE06 and twice with dielectric-dependent PBE0, 6 runs (117 atoms): 317 to 947 s each on 16 vCPUs (AMD EPYC, Intel Xeon).", "melt and quench of the insulator on the channel with PET-MAD, 10 runs (294 atoms): 1,583 to 2,956 s each on 16 vCPUs (AMD EPYC).", "r²SCAN relaxation of the stack in the DFT code, 10 runs (384 atoms): 412 to 1,268 s each on 16 vCPUs (AMD EPYC, Intel Xeon)."]}